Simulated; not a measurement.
{"formula": "Pd2TiIn", "space_group": "Fm-3m", "property": "pair of antisites", "of": {"defect": "Pd and Ti on each other's sites", "charge": 0}, "method": {"name": "r²SCAN supercell, relaxed in a fixed cell", "program": "dft", "known_error": "It wasn't checked against measurement; in our tests larger cells changed it by up to 0.52 eV, and may change it by more where the two atoms aren't neighbours or leave their sites."}, "notes": ["Two nearby atoms of unlike elements, from among In, Pd and Ti, were exchanged in a supercell of 64 atoms that repeats every 11.1 Å, and all atoms were relaxed in the fixed cell."], "caution": "The crystal's structure or ground state is in some doubt; see the notes after the results.", "structure": {"cell": {"a": 6.401}, "sites": [["Pd", "8c", 0.25, 0.25, 0.25], ["Ti", "4a", 0, 0, 0], ["In", "4b", 0.5, 0.5, 0.5]], "relaxed_in": "r²SCAN", "starting_structure": "a calculated one from the Materials Cloud three-dimensional crystals database, as copied in the data set Massive Atomic Diversity"}, "values": {"energy_to_exchange_two_nearby_atoms_eV": 0.7}, "ground_state": {"method": "r²SCAN", "program": "dft", "energy_above_hull_meV_per_atom": 0, "magnetic_order": "none"}, "notes_on_the_results": {"notes": ["The cheapest pair is Pd–Ti (2.77 Å), whose exchange takes 0.70 eV.", "The mean distance to the atoms that were nearest to each site goes from 2.77 to 2.83 Å with Ti on Pd's site (3 Ti, 1 Pd and 4 In, which end at 2.64 to 2.90 Å) and from 2.77 to 2.84 Å with Pd on Ti's site (1 Ti and 7 Pd, which end at 2.64 to 2.93 Å).", "The exchanged atoms' moments: Ti +0.9 μB, against +0.0 on its own site. Each is counted in a sphere whose size follows the atom's shortest bond, so part of a change can come from that. It has a moment of 2.14 μB.", "The swap is set against the supercell relaxed without it, which lies 0.11 eV under the undistorted crystal. One Pd lies 5.3 Å away, about as far as the supercell reaches, yet its bond to one Pd, which is 4.5 Å from the defect, goes from 3.48 to 3.37 Å. So the distortion may be that of the defect and its copies together, and a lone one's may differ. A learned potential (PET-OMat) gave DFT its first guesses. It finds the crystal itself ready to distort, as DFT does, so it didn't look for other minima, and one may be lower. Also relaxed: In–Ti (3.20 Å), 0.10 eV higher; In–Pd (2.77 Å), 0.69 eV higher. Part of that comparison is only on the relaxation's coarser k-points.", "The remaining notes are on the crystal's structure and ground state.", "Learned potentials relaxed some other structures of this formula and put them higher, and DFT didn't calculate them, so one may still be lower."]}, "run_times": {"this_property": ["The learned potential PET-OMat, relaxations of a supercell with an antisite pair (64 atoms, 3 defect positions): 27 s on 16 vCPUs (Intel Xeon).", "r²SCAN relaxation in a fixed cell, 5 runs (64 atoms, 3×3×3 k-mesh): from 57 s (6 steps) to 99 s (7 steps) on 16 vCPUs (AMD EPYC), summing to 6.2 min.", "r²SCAN single point, 8 runs (64 atoms): from 63 s (3×3×3 k-mesh, spin-polarised) to 5.5 min (6×6×6 k-mesh, spin-polarised) on 16 vCPUs (AMD EPYC), summing to 18 min.", "r²SCAN single point, 2 runs (4 atoms): 3 s (432 k-points) and 4 s (3,456 k-points) on 4 vCPUs.", "Together these used 6.6 vCPU-hours.", "Its runs, timed or not, include those on the perfect crystal."]}}